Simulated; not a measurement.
{"formula": "Sc2Rh5Sb", "space_group": "Pbam", "property": "relaxed structure and formation energy", "method": {"name": "r²SCAN", "program": "dft", "known_error": "On alloys and other crystals with few anions or none in our tests, it missed measured formation enthalpies by 0.05 eV per atom and volumes by 1.5% on average. Its competing phases and elements may have used any of our builds. Put on one zero, their energies agreed within 0.13 meV per atom in nine of ten, but about one magnetic run in fifty ended in another state."}, "notes": ["A learned potential took the relaxation's first steps, and DFT finished it. No distortion of lower symmetry was looked for, except any that an order of spins or orbitals brings, so the crystal may be unstable against one.", "The values with spin–orbit coupling rest on a further run, with no atom moved. All the others leave it out.", "The hull is built from a list of measured and predicted phases of these elements, in the same method. Most of those were relaxed by a learned potential and then loosely by DFT, which in a few left the potential's cell as it was.", "In our tests the cohesive energies of 22 transition metals missed by 0.4 eV per atom on average, and a compound carries its elements' errors in proportion.", "The states at the Fermi level are averaged over about 0.1 eV.", "A label such as Rh1 counts that element's sites, in the structure's order.", "The formation energy is relative to hcp Sc (ferromagnetic in r²SCAN, unlike the real metal; the moments lower that metal by about 40 meV per Sc atom), fcc Rh and rhombohedral Sb.", "Our list of phases has no other structure of this formula, so none was compared."], "structure": {"cell": {"a": 5.52, "b": 10.921, "c": 4.126}, "sites": [["Sc", "4g", 0.1815, 0.1413, 0], ["Rh", "2b", 0, 0, 0.5], ["Rh", "4g", 0.199, 0.3864, 0], ["Rh", "4h", 0.0598, 0.7481, 0.5], ["Sb", "2d", 0, 0.5, 0.5]], "relaxed_in": "r²SCAN", "before_relaxation": {"source": "a calculated one from the Alexandria database", "space_group": "Pbam", "cell": {"a": 5.558, "b": 10.993, "c": 4.168}, "sites": [["Sc", "4g", 0.1796, 0.1413, 0], ["Rh", "2b", 0, 0, 0.5], ["Rh", "4g", 0.197, 0.387, 0], ["Rh", "4h", 0.063, 0.7478, 0.5], ["Sb", "2d", 0, 0.5, 0.5]]}}, "values": {"formation_energy_eV_per_atom": -0.864, "energy_above_hull_meV_per_atom": 0, "cohesive_energy_eV_per_atom": 5.59, "band_gap_eV": 0.0, "states_at_fermi_level_per_eV_per_atom": 0.53, "unenhanced_sommerfeld_coefficient_mJ_per_K2_per_mol_of_atoms": 1.25, "density_g_per_cm3": 9.7, "volume_Å3_per_atom": 15.55, "magnetic_order": "none", "formation_energy_with_spin_orbit_eV_per_atom": -0.858, "band_gap_with_spin_orbit_eV": 0.0, "states_at_fermi_level_with_spin_orbit_per_eV_per_atom": 0.53, "dimensions_of_bonding": 3, "is_polar": false, "nearest_neighbours_Å": {"Rh–Sb": 2.65, "Sc–Rh": 2.68}, "neighbours": {"Sc": "10 Rh at 2.68 to 2.87 Å and 2 Sb at 3.12 Å [cuboctahedron]", "Rh1": "2 Sb at 2.76 Å, 4 Sc at 2.76 Å and 6 Rh (2 at 2.77 and 4 at 2.92 Å) [cuboctahedron]", "Rh2": "2 Sb at 2.65 Å, 4 Sc (2 at 2.68, 1 at 2.86 and 1 at 2.87 Å) and 6 Rh (2 at 2.88, 2 at 2.91 and 2 at 2.92 Å)", "Rh3": "1 Sb at 2.73 Å, 4 Sc (2 at 2.74 and 2 at 2.77 Å) and 7 Rh at 2.76 to 2.91 Å [cuboctahedron]", "Sb": "8 Rh (4 at 2.65, 2 at 2.73 and 2 at 2.76 Å) and 4 Sc at 3.12 Å [cuboctahedron]"}, "shortest_distances_of_other_pairs_Å": {"Sc–Sc": 3.64}, "lowest_mixture_of_other_formulas": [{"formula": "ScRh3", "space_group": "Pm-3m", "share_of_atoms": 0.5, "formation_energy_eV_per_atom": -0.646, "structure_is_from": "the Materials Project"}, {"formula": "ScRh2Sb", "space_group": "I4/mmm", "share_of_atoms": 0.5, "formation_energy_eV_per_atom": -0.865, "structure_is_from": "OQMD"}], "energy_above_that_mixture_meV_per_atom": -108}, "notes_on_the_results": {"notes": ["The relaxed crystal is itself among the listed phases, one from Alexandria.", "No lower state came from starting with parallel or opposed spins."]}, "run_times": {"relaxation_and_ground_state": ["The learned potential PET-MAD, first guess at the structure, which DFT may not use (16 atoms): 13 s on 4 vCPUs (AMD EPYC).", "r²SCAN single point, 10 runs (16 atoms): from 23 s (140 k-points, light settings) to 4.3 min (140 k-points, spin-polarised, light settings) on 4 vCPUs, summing to 9.6 min.", "r²SCAN single point, 3 runs (16 atoms, 140 k-points, spin-polarised, light settings): 8 to 10 s each on 16 vCPUs (AMD EPYC), summing to 26 s.", "r²SCAN single point (16 atoms, 140 k-points, spin-polarised, light settings): 3 s on one H100 GPU.", "r²SCAN relaxation (16 atoms, 168 k-points, 5 steps): 55 s on 4 vCPUs (AMD EPYC).", "r²SCAN single point with band energies (16 atoms, 180 k-points, bands at 182 k-points): 1.8 min on 4 vCPUs (Intel Xeon Platinum 8175M).", "r²SCAN single point with density of states (16 atoms, 108 k-points, 864-point k-mesh for the density of states): 50 s on 4 vCPUs (Intel Xeon 6975P-C).", "r²SCAN+SOC single point with density of states (16 atoms, 108 k-points, 864-point k-mesh for the density of states): 52 s on 16 vCPUs (AMD EPYC 9R45).", "Together these used 74 vCPU-minutes and 3 s of an H100."]}}